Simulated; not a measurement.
{"formula": "CaMnF4", "space_group": "P4/nbm", "property": "spontaneous polarisation and its reversal", "method": {"name": "the symmetry of the structure as r²SCAN+U (U = 1.7 eV on Mn) relaxed it, within 0.03 Å", "program": "dft", "known_error": "A shallow polar well can be lost in this method, as that of SbSI, a real ferroelectric, was in our tests."}, "notes": ["The remaining notes are on the crystal's structure and ground state.", "In our tests on five chlorides and bromides, the gap in r²SCAN with a U was up to 1.5 eV too narrow. We have tested no fluoride, whose gap may be several eV too narrow.", "r²SCAN+U can choose the wrong magnetic order, or give one to a crystal that really has none."], "caution": "The crystal's structure or ground state is in some doubt; see the notes after the results.", "structure": {"origin_choice": 2, "cell": {"a": 5.39, "c": 5.301}, "sites": [["Ca", "2a", 0.25, 0.25, 0], ["Mn", "2d", 0.75, 0.25, 0.5], ["F", "8m", 0.0399, 0.9601, 0.251]], "relaxed_in": "r²SCAN+U (U = 1.7 eV on Mn)", "starting_structure": "a calculated one from the Alexandria database"}, "values": {"spontaneous_polarisation_μC_per_cm2": 0}, "ground_state": {"method": "r²SCAN+U", "program": "dft", "energy_above_hull_meV_per_atom": 13, "magnetic_order": "antiferromagnetic"}, "notes_on_the_results": {"notes": ["The polar starting structure relaxes into one that isn't polar, and so has nothing to reverse.", "The remaining notes are on the crystal's structure and ground state.", "The crystal's relaxation moved far from the starting structure.", "The crystal's relaxation began in space group Pnc2 with 12 atoms in the primitive cell, and ended within 0.03 Å of the higher symmetry of space group P4/nbm."]}}